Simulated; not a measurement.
{"formula": "Pd6PtAu", "space_group": "C2/m", "property": "magnetic ground state among collinear orders", "method": {"name": "r²SCAN", "program": "dft", "known_error": "On metals with no moment on V to Ni or in an f shell in our tests, it told rightly whether a magnet has a net moment or is an antiferromagnet in 4 of 7, gave moments to 7 of 18 that have no magnetic order, and made weak magnets' moments several times too large. Its competing phases and elements may have used any of our builds. Put on one zero, their energies agreed within 0.13 meV per atom in nine of ten, but about one magnetic run in fifty ended in another state."}, "notes": ["The moments are spins alone, and a site's is that within a sphere whose radius is about 0.4 of its atom's shortest bond.", "A label such as Pd1 counts that element's sites, in the structure's order.", "The values with spin–orbit coupling rest on a further run, with no atom moved and the spins started along c. All the others leave it out.", "The magnetic orders were compared without spin–orbit coupling, which is strong on Pt, and can change which is lowest."], "caution": "Some of these results are doubtful; see the notes after them.", "structure": {"cell": {"a": 8.822, "b": 3.936, "c": 7.873, "beta": 116.42}, "sites": [["Pd", "4i", 0.249, 0, 0.3723], ["Pd", "4i", 0.2494, 0, 0.8772], ["Pd", "4i", 0.4984, 0, 0.7546], ["Pt", "2a", 0, 0, 0], ["Au", "2c", 0, 0, 0.5]], "relaxed_in": "r²SCAN", "starting_structure": "a calculated one from the Alexandria database"}, "values": {"magnetic_order": "ferromagnetic", "kind_of_order_is_decided_in_this_method": true, "net_moment_μB_per_formula_unit": 2.59, "magnetisation_T": 0.25, "site_moments_μB": {"Pd1": 0.32, "Pd2": 0.39, "Pd3": 0.34, "Pt": 0.55, "Au": 0.06}, "spin_polarisation_at_fermi_level_percent": -63, "with_spin_orbit": {"sizes_of_spin_moments_μB": {"Pd": 0.21, "Pt": 0.32}, "net_spin_moment_μB_per_formula_unit": 1.52}, "without_it_on_the_same_k_points": {"sizes_of_spin_moments_μB": {"Pd": 0.33, "Pt": 0.53}, "net_spin_moment_μB_per_formula_unit": 2.47}, "list_of_orders": [{"order": "parallel spins", "energy_meV_per_magnetic_atom": 0}, {"order": "no moments", "energy_meV_per_magnetic_atom": 6.0}]}, "ground_state": {"method": "r²SCAN", "program": "dft", "energy_above_hull_meV_per_atom": 8}, "notes_on_the_results": {"notes": ["By their coarse meshes of k-points, the list's energies can be several meV off.", "The polarisation is averaged over about 0.1 eV, and is negative since it favours the minority spin.", "DFT often gives a metal weak moments that the real one lacks, so this one's may not be real.", "This is the lowest state found from ten collinear starts. The list's distances and energies, per Pd or Pt atom, are from rougher runs with fewer k-points, on the structure relaxed from parallel spins. With the two compared states relaxed and with the full k-points, the best other state lies 6.0 meV per Pd or Pt atom higher."]}}